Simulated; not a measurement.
{"material": "amorphous Sn₂₉Zn₂₉In₂₈Ge₁₄ oxide", "nominal_atomic_percent": {"Ge": 5.45, "In": 10.89, "O": 61.09, "Sn": 11.28, "Zn": 11.28}, "how_its_cells_were_made": "The learned potential PET-MAD-S 1.6 cooled 6 melts of about 101 atoms (starting temperature 3100 to 4000 K) at 68 to 88 K/ps, with its pressure corrected to DFT's, to 45% of their starting temperature, and then to 300 K in a few ps. VASP, in r²SCAN+rVV10 without spin, then relaxed each glass's atoms and volume at 0 K. Springs kept the hot anions from pairing. So fast a quench leaves more disorder than a real glass has, and the composition may really crystallise or unmix.", "cell": "Number 1 of 6. One cell's values scatter about the glass's.", "atoms_in_the_cell": {"Ge": 6, "In": 10, "O": 60, "Sn": 11, "Zn": 11}, "structure": {"method": "A learned potential's quench, last relaxed in r²SCAN+rVV10 by our DFT code.", "cubic_cell_side_angstrom": 10.748, "positions_angstrom": {"Ge": [[2.65, 1.41, 9.02], [6.54, 8.43, 3.2], [4.18, 2.83, 5.43], [0.31, 9.86, 9.84], [0.78, 7.14, 8.29], [0.5, 9.76, 6.55]], "In": [[3.0, 0.04, 4.34], [0.32, 0.53, 1.87], [9.4, 8.45, 1.44], [3.81, 7.41, 5.09], [8.79, 2.75, 6.57], [3.29, 9.66, 7.81], [6.41, 5.01, 5.95], [0.74, 5.39, 5.53], [1.74, 7.51, 0.97], [9.83, 5.2, 0.5]], "O": [[7.99, 0.83, 5.94], [2.7, 4.77, 9.52], [10.66, 0.72, 10.52], [4.59, 1.13, 5.19], [10.68, 6.77, 1.62], [0.11, 5.87, 9.44], [1.7, 5.86, 7.4], [8.2, 3.95, 10.45], [3.43, 3.08, 2.12], [4.31, 3.5, 7.02], [8.1, 7.62, 2.86], [0.4, 4.28, 3.65], [6.95, 6.36, 8.47], [9.99, 2.28, 1.7], [5.58, 4.46, 1.34], [7.64, 0.98, 0.28], [5.25, 4.06, 9.48], [5.31, 7.22, 3.53], [3.9, 0.9, 7.95], [4.59, 10.54, 10.58], [7.39, 6.71, 5.27], [1.22, 8.18, 9.66], [1.97, 10.53, 9.31], [10.38, 10.13, 8.06], [3.12, 2.13, 10.53], [6.6, 8.88, 9.52], [1.6, 2.41, 8.05], [4.82, 6.35, 6.68], [7.59, 2.12, 3.19], [5.41, 6.66, 0.18], [6.76, 9.92, 4.09], [6.48, 0.74, 8.01], [10.17, 6.79, 4.87], [8.73, 4.78, 2.33], [8.5, 4.2, 4.9], [2.23, 0.63, 2.55], [7.09, 3.67, 7.27], [10.7, 3.89, 6.82], [0.63, 9.37, 1.01], [10.19, 1.85, 4.79], [2.63, 5.71, 4.56], [9.13, 1.84, 8.44], [8.28, 6.65, 0.02], [9.1, 10.37, 2.54], [9.37, 9.11, 10.17], [5.25, 3.89, 4.47], [2.66, 8.83, 4.32], [2.76, 5.52, 1.54], [1.66, 0.27, 6.08], [5.33, 1.19, 2.25], [2.5, 2.9, 4.85], [3.59, 8.18, 1.38], [6.43, 9.2, 1.58], [4.15, 8.09, 8.88], [1.6, 8.45, 7.06], [7.7, 8.78, 7.29], [0.06, 3.49, 10.36], [4.88, 9.15, 6.38], [10.06, 9.44, 5.35], [9.87, 7.39, 7.7]], "Sn": [[5.83, 7.93, 7.71], [9.22, 2.16, 10.4], [6.69, 5.24, 10.36], [7.15, 0.42, 2.18], [0.9, 4.18, 8.69], [4.98, 8.61, 0.02], [9.36, 3.09, 3.38], [3.8, 4.0, 0.3], [8.37, 7.77, 9.07], [2.33, 4.27, 3.18], [8.69, 5.99, 3.89]], "Zn": [[1.01, 2.19, 6.04], [3.89, 5.15, 8.03], [9.06, 0.13, 4.52], [5.74, 2.54, 8.12], [8.93, 7.93, 6.0], [3.71, 0.84, 1.27], [8.39, 0.1, 7.76], [6.14, 0.12, 6.01], [5.8, 3.04, 2.72], [6.3, 0.25, 9.8], [4.56, 6.38, 1.93]]}}, "density": {"method": "The volume that VASP's r²SCAN+rVV10 gave after the learned potential's quench.", "known_error": "It was 4% from the measured density (root mean square) in 45 oxide glasses and dense films.", "g_per_cm3": 6.11}, "thermal_conductivity": {"method": "Calculated by the harmonic theory of Allen and Feldman, in r²SCAN+rVV10 without spin, by our plane-wave PAW DFT code. That relaxed the cell's atoms again at its volume, to 0.003 eV/Å, and found its force constants by perturbation theory, at 500 eV and Γ. They were interpolated to 4×4×4 wavevectors, with the long-ranged forces of the Born charges. A mode's diffusivity sums its couplings to the others by the heat flux, and we gave that sum's delta function a Gaussian's standard deviation of 1 meV, which is four spacings of the lower half of the modes. The modes have Bose–Einstein statistics, and the structure is frozen at every temperature. Anharmonicity, the long free paths of sound waves, any electrons' heat and a film's interfaces are left out.", "known_error": "It usually reads low, and it failed its check on films. For about 55 bulk oxide glasses at room temperature, it gave a median 0.8 of the measured value, and 0.65 to 1.1 for eight in ten. About a quarter of those were measured as diffusivities, which we multiplied by our own heat capacities. For 19 oxide and nitride films the median was 0.8 too, but that range was 0.5 to 1.6, and it predicted the changes between one laboratory's films no better than assuming none. In–Zn and In–Ga–Zn oxides read 0.45 to 0.75, and no oxide of Hf or Zr could be checked. Other temperatures are nearly unchecked, and the cold values can be much lower still, as Si₃N₄'s was at 100 K.", "at_300_k_w_per_m_k": 0.729, "along_x_y_and_z_at_300_k_w_per_m_k": [0.718, 0.77, 0.699], "by_temperature_w_per_m_k": {"100 K": 0.418, "150 K": 0.544, "200 K": 0.63, "250 K": 0.688, "300 K": 0.729, "400 K": 0.779, "500 K": 0.806, "600 K": 0.822}}, "dielectric_response": {"method": "Perturbation theory in r²SCAN+rVV10 by our DFT code, on a shifted 2×2×2 mesh, with the ions' part from the harmonic modes at Γ. One soft mode can dominate that part in a cell.", "known_error": "These weren't themselves checked against measurements. In 356 oxide cells both constants were a median 2% above those of a method in VASP, whose static constant erred by about 25% against measured oxides. That one was 1.6 to 1.8 times too high for five of nine films with much La or Zr, and only 0.4 to 0.6 of the four highest measured constants, those of Nb₂O₅, SrTa₂O₆, LaLuO₃ and a bismuth borate.", "electronic_dielectric_constant": 4.12, "static_dielectric_constant": 14.5, "mean_born_charges_e": {"Ge": 3.49, "In": 3.24, "O": -2.02, "Sn": 3.96, "Zn": 2.23}}, "run_times": ["r²SCAN+rVV10 relaxation, perturbation theory with a field and Allen–Feldman sums in our DFT code (98 atoms): 621 s on 16 vCPUs (AMD EPYC)."]}